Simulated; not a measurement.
{"film": "amorphous In–La oxide (In:La = 5:1)", "defect": "one added H", "series": "Added H atoms in amorphous In–La oxide (In:La = 5:1), from site to site", "method": "Plane-wave PAW DFT in our DFT code, at the one k-point (¼, ¼, ¼) and at the film's own fixed lattice. r²SCAN found the structures, with the middle of a smooth cutoff at 330 eV in the searches and then at 540 eV. HSE06, DD-PBE0 and HISS are single points at those structures, at 510 eV. DD-PBE0 has 1/ε∞ = 0.245 of exact exchange, by the film's calculated ε∞, and HISS is a double range-separated hybrid. An even number of electrons was relaxed without spin, and then tested for a lower magnetic state in r²SCAN, but in the hybrids only at saddles with a narrow gap. \"HSE06, relaxed\" is no single point, but has each structure converged again in HSE06. At each charge DFT relaxed starting structures about the site, and for a full shell that stayed there a learned potential proposed more. The lowest form at the site was taken, which needn't be the lowest in the cell. Where hops were searched, it then settled, step by step, into any lower minimum that it reaches with its electrons kept, either over less than 0.2 eV or, if that minimum is no hop away, by a way no higher than its lowest hop. Values are for the settled form unless they say otherwise. H was searched throughout one sphere, of radius 3.5 Å about an O, so its forms lie at different places. At +1 it's a hydroxyl. At −1 it was searched as H⁻ on metal, and separately as a hydroxyl beside two electrons that metals trap within 4.2 Å of the H, and a level takes the lower of those in each method unless it says otherwise. That second search mostly began by drawing two metals together as the O between them made way, or by making room for a lone pair on any Sn, Sb or Ge. It had no learned potential, hops or settling, so how fast its form arises is unknown, and charge 0 wasn't started from it. A formation energy has the Fermi level at the conduction edge, counts O from ½O₂ and H from ½H₂ at rest, and has Kumagai and Oba's correction for a charge's images. A level (q/q′) is the Fermi level at which those charges tie. Levels are counted from the same method's conduction edge in the perfect cell, with its atoms at rest, so a negative one is in the gap and a positive one in the band. That edge is at Γ, from a 2×2×2 mesh. Electrons that spread over more than a quarter of the atoms are the band's, and give no value. Atoms' shares and charges, lengths and harmonic wavenumbers are r²SCAN's. A free energy adds the ideal gas and three modes for each atom that comes or goes, and no other change in the film's vibrations or edges. To see whether the glass itself had relaxed, each full shell's form was undone, with any missing O put back in the best of up to 25 holes. A form one hop away wasn't, and may include such a gain. It's the end of one of the lowest few hops, and others may end lower. A metal counts as bonded to O and to H within 2.65 and 2.45 Å for In and 3.2 and 2.9 Å for La. A bond to O is broken or made if it passes that by 0.15 Å on both sides. Coordinates are in Å from the O, the vacant site, the H or the middle of two H.", "film's_making": "The film is modelled by 6 cubic and periodic cells of 150 atoms, with no surface and no hydrogen of their own. They're fully oxidised (In at +3, La at +3), so no cation dopes them, and they have no carriers. A learned potential cooled each from a melt, at 30 K/ps from 1,900 to 700 K, at no pressure. Its cations began mixed at random, and cells so small can't show whether they would separate. r²SCAN relaxed the cells to zero pressure, though a cube keeps a shear stress, mostly of 1 to 2 GPa, and aged them: it put a vacancy (neutral, and +2) or a proton at each O, or a hydride beside each metal atom, relaxed, undid that and relaxed again, and kept forms that were over 0.04 eV lower with no O–O or metal–metal bond. A wider search can still find lower ones. A sputtered or ALD film isn't made so, and its structure may differ.", "known_errors": "A random sample of defects was repeated, across some tens of amorphous oxides of In or Sn with various other cations. At the same structures, 34 r²SCAN levels differed in VASP by 0.03 eV, and 70 formation energies by 0.05 (root mean squares; 2 and 4% of the gap). From each method's conduction edge, 136 levels lay on average 0.53 eV higher in r²SCAN than in the RPA with G₀W₀'s edge, and 0.38 higher in HSE06 (20 and 14% of G₀W₀'s gap). DD-PBE0's and HISS's differed from the RPA's by 2 and 4% of it (root mean squares), though their gaps are 19 and 23% wider. None of those was a one-electron level, or that of a hydroxyl's own search. At 16 sites in ten oxides with other cations than In, Ga and Zn, about 50% more starts were added to r²SCAN's search for a hydroxyl at −1. Fourteen kept their energy within 0.05 eV. One came out 0.09 eV higher, and one 0.74 lower, which lowers its level by about a third of r²SCAN's gap. The following tests are of the same methods in amorphous In–Ga–Zn oxides. At 34 sites r²SCAN's search was repeated with twice the effort and another seed. Of their 60 forms, 49 kept their energy within 0.05 eV. Seven came out lower, by up to 0.4 eV (about 30% of r²SCAN's gap), and four higher, by up to 0.75. Forms in five compositions were relaxed again in cells eight times as large, in r²SCAN at the lower cutoff and with no new search. Some bare vacancies then gave their electrons to the band, and fell by 0.4 to 1.5 eV (30% of r²SCAN's gap or more), so the small cell can hold forms that a film wouldn't. They were all three neutral ones whose filled level lay within 0.3 eV of the conduction edge, three of 13 from there to 0.7, and seven of nine at +1 within 0.6, but none of 13 deeper forms. With electrons kept at the defect, 39 levels moved by 0.05 eV (root mean square; 4% of that gap), and 81 formation energies by 0.06, but 20 others, in which more than five atoms move over 0.5 Å, by 0.18 (15%). Those tests were made before the hydroxyl was searched at −1. With about twice the starts its energy stayed within 0.05 eV at 17 of 24 sites, fell at six, by up to 0.3 eV (about 25% of r²SCAN's gap), and rose at one, by 0.4. A site then also starts from the whole cell's other minima, which lowered about one in eight, by a median of 0.3 eV and up to 1.2. Others may be missed by as much. In cells eight times as large, 20 forms with two electrons trapped beside one H were relaxed again too. Five of the nine whose filled level lay over r²SCAN's conduction edge or within 0.3 eV of it gave them to the band, but none of 11 deeper ones. With their electrons kept, their levels moved by 0.05 eV (root mean square; 3% of r²SCAN's gap). With the hydroxyl, 13 r²SCAN levels differed in VASP by 0.02 eV (2% of the gap), and 11 lay on average 0.57 eV over the RPA's, HSE06's 0.36 over, DD-PBE0's 0.04 under and HISS's 0.06 over (19, 12, 1 and 2% of G₀W₀'s gap). The correction for images puts its whole charge at the H, which by a model of two point charges lowers its level by about 0.02 eV.", "lab_check": "Nothing that this method gives for defects in this film has been checked against measurements. Against six measured amorphous oxides with Sn or Mg, HSE06's gaps were on average 31% too narrow, and HISS's and DD-PBE0's 12 and 15% off (root mean squares). What follows is of the same method in oxides of In, Ga and Zn alone. We found no measured thermodynamic level or formation energy of this defect in an amorphous film, so those and their trends with composition are unchecked. r²SCAN and HSE06 make H a shallow donor in crystalline ZnO, In₂O₃ and β-Ga₂O₃, as H or muonium is observed to be, while DD-PBE0 and HISS put its (+1/−1) level 0.3 eV under β-Ga₂O₃'s conduction edge. In dense amorphous InGaZnO₄ each method makes the lowest H⁺ stabler than the lowest H⁻ up to the conduction edge, in all eight cells, and in HSE06 no neutral atom was stable at any of 58 sites, as measured carriers and muons imply. A hydroxyl beside two trapped electrons, which was searched after that check, is stabler than the cell's lowest H⁺ at the edge in one of them in DD-PBE0 and HISS, and in none in r²SCAN or HSE06. With no bar set, H⁻'s filled level there (at the 50 or so sites where it stood out from the valence band) was on average 27% shallower in HSE06 than a measured state that grows with H but may be OH's, and 3 to 6% deeper in HISS and DD-PBE0. Five of hydrogen's harmonic wavenumbers in crystalline ZnO and In₂O₃ were 5.3% from measured ones in r²SCAN (root mean square, with the stretches' anharmonicity taken out), which just misses our bar of 5%. HSE06's gap of amorphous InGaZnO₄ is 21% under measured ones, and DD-PBE0's and HISS's are 8 to 9% over.", "cell": {"atoms": "In50 La10 O90", "side_Å": 12.8, "film's_density_g/cm³": 6.82}, "site": "cell 1, site 112, an O that was chosen at random, apart from its cell's others", "cell's_gap_eV": {"r²SCAN": 1.59, "HSE06": 2.47, "DD-PBE0": 3.13, "HISS": 3.3, "HSE06, relaxed": 2.56}, "calculated_static_permittivity_in_the_correction": 17.0, "charges": [{"charge": "+1", "starting_structures": "57, of which 11 went to another place or bonding", "hydrogen_is": "a hydroxyl", "hydrogen": [{"nearest_O_Å": 1.015, "next_O_Å": 1.55, "between_those_O_Å": 2.57, "nearest_O's_metals": "In at 2.22 Å (6 O), In at 2.22 Å (6 O), In at 2.30 Å (6 O)", "Bader_charge_e": 0.61}], "from_the_chosen_site_Å": 0.91, "film's_change": {"furthest_move": "In by 1.13 Å", "move_over_0.5_Å": "1 In", "bonds_broken": "3 In–O", "bonds_made": "3 In–O"}, "atoms_within_3.5_Å_xyz": "H 0.00 0.00 0.00; O 0.50 -0.25 -0.84; O -0.87 0.36 1.23; In 0.70 -2.40 -0.31; In -1.47 -0.29 -2.04; O -1.78 -1.80 -0.48; In 0.84 0.74 2.37; In 2.28 1.08 -0.95; In -1.67 2.20 0.57; O 2.51 1.01 1.17; In -2.01 -1.34 1.75; O -2.31 1.49 -1.29; O -0.05 -2.62 1.67; O 0.29 2.88 1.48; O 2.68 -1.86 0.47; O 1.18 2.91 -1.27", "H's_wavenumbers_cm⁻¹": [2728, 1213, 1195], "formation_energy_eV": {"r²SCAN": -0.68, "HSE06": -0.62, "DD-PBE0": -0.32, "HISS": -0.38, "HSE06, relaxed": -0.59}, "of_which_the_images'_correction_in_r²SCAN_eV": 0.05, "to_add_for_a_free_energy_eV": {"for its H, against 0.05 bar of H₂": {"100 °C": 0.44, "250 °C": 0.56}}}, {"charge": "0", "searched_without": "any start from the hydroxyl beside trapped electrons, which with one electron may be a form too, and the lowest", "starting_structures": "2, of which 2 gave electrons to the conduction band", "no_form": "r²SCAN found none here, and the hybrids weren't tried."}, {"charge": "−1", "searched_as": "H⁻ on metal", "starting_structures": "45, of which 3 went to another place or bonding and 13 gave electrons to the conduction band", "hydrogen_is": "H on metal", "hydrogen": [{"nearest_O_Å": 2.438, "its_metals": "In at 1.96 Å (5 O), In at 2.03 Å (5 O), In at 2.23 Å (5 O)", "Bader_charge_e": -0.49}], "from_the_chosen_site_Å": 2.42, "film's_change": {"furthest_move": "O by 0.88 Å", "move_over_0.5_Å": "5 O and 1 In", "bonds_broken": "2 In–O", "bonds_made": "2 In–O and 1 La–O"}, "atoms_within_3.5_Å_xyz": "H 0.00 0.00 0.00; In -0.88 1.70 0.44; In 1.51 -0.38 1.30; In -0.99 -0.45 -1.95; O 1.24 1.78 1.11; O 0.21 -2.11 1.23; O 0.59 0.85 -2.37; O -2.04 1.20 -1.29; O -2.16 0.42 1.56; In -1.97 -1.76 1.29; O -2.02 -1.96 -0.90; O 0.51 -2.06 -2.06; O 2.92 -1.22 -0.08; La 2.46 -0.42 -2.39; O 0.89 -0.28 3.36", "H's_wavenumbers_cm⁻¹": [1165, 1093, 755], "highest_filled_Kohn–Sham_level_with_over_8%_on_H,_where_near_or_over_the_valence_edge_eV": {"r²SCAN": -1.21, "HSE06": -2.0, "DD-PBE0": -2.65, "HISS": -2.74, "HSE06, relaxed": -2.07}, "formation_energy_eV": {"r²SCAN": 1.59, "HSE06": 1.42, "DD-PBE0": 1.13, "HISS": 1.1, "HSE06, relaxed": 1.39}, "of_which_the_images'_correction_in_r²SCAN_eV": 0.05}, {"charge": "−1", "searched_as": "a hydroxyl beside two trapped electrons", "starting_structures": "91, of which 47 gave electrons to the conduction band, 13 went to another place or bonding and 9 trapped their charge elsewhere in the film. The structure given was relaxed from a minimum of another search in this cell", "hydrogen_is": "a hydroxyl", "hydrogen": [{"nearest_O_Å": 1.014, "next_O_Å": 1.57, "between_those_O_Å": 2.55, "nearest_O's_metals": "In at 2.22 Å (5 O), In at 2.25 Å (6 O), La at 2.55 Å (8 O)", "Bader_charge_e": 0.6}], "trapped_electrons": {"of_the_highest_filled_level": "In with 4 O has 21% (and gains 0.62 e), In with 5 O has 13% (and gains 0.44 e)", "closest_of_those_metals": "In–In at 2.70 Å, against 3.28 in the perfect film"}, "from_the_chosen_site_Å": 2.15, "film's_change": {"furthest_move": "O by 2.40 Å", "move_over_0.5_Å": "3 O and 1 In", "bonds_broken": "4 In–O", "bonds_made": "6 In–O and 2 La–O"}, "atoms_within_3.5_Å_xyz": "H 0.00 0.00 0.00; O -0.38 -0.32 -0.88; O 0.11 0.67 1.42; In -1.97 0.98 0.82; In 0.17 1.55 -1.99; In 0.11 -1.27 2.26; O 1.69 2.09 -0.54; O 1.66 -2.11 0.96; La 1.54 -1.88 -1.51; In -2.14 -1.66 -1.16; O -1.47 2.43 -0.98; In 1.70 2.14 1.63; O -3.12 0.06 -0.67; O -2.24 -0.72 2.18; O 1.72 0.36 -2.77; O -0.63 -3.16 -1.24", "H's_wavenumbers_cm⁻¹": [2712, 1157, 1087], "trapped_electrons'_Kohn–Sham_level_eV": {"r²SCAN": -0.22, "HSE06": -0.69, "DD-PBE0": -1.31, "HISS": -1.12, "HSE06, relaxed": -0.84}, "formation_energy_eV": {"r²SCAN": 0.9, "HSE06": 0.76, "DD-PBE0": 0.47, "HISS": 0.61, "HSE06, relaxed": 0.71}, "of_which_the_images'_correction_in_r²SCAN_eV": 0.03, "relaxed_at_+1,_in_r²SCAN_at_the_lower_cutoff": {"over_the_form_given_at_+1_eV": 0.79, "film's_furthest_atom_from_its_first_place_Å": 1.54}}], "level_(+1/−1)_from_the_conduction_edge_eV": {"r²SCAN": 0.79, "HSE06": 0.69, "DD-PBE0": 0.4, "HISS": 0.49, "HSE06, relaxed": 0.65}, "that_level_with_each_form_at_−1_eV": {"searched as H⁻ on metal": {"r²SCAN": 1.14, "HSE06": 1.02, "DD-PBE0": 0.72, "HISS": 0.74, "HSE06, relaxed": 0.99}, "searched as a hydroxyl beside two trapped electrons": {"r²SCAN": 0.79, "HSE06": 0.69, "DD-PBE0": 0.4, "HISS": 0.49, "HSE06, relaxed": 0.65}}, "stable_charge_at_the_conduction_edge,_before_any_hop": {"r²SCAN": "+1", "HSE06": "+1", "DD-PBE0": "+1", "HISS": "+1", "HSE06, relaxed": "+1"}, "those_methods_agree_on_it": true, "notes": ["At charge +1, the film doesn't go back once the defect is undone, but in r²SCAN stays 0.23 eV over where it began.", "In the second form at −1, in r²SCAN, the highest filled level lies over the conduction edge or within 0.3 eV of it, so in a larger cell the band may take its electrons.", "In the second form at −1, a start whose charge was trapped further off, and so doesn't count as this defect's, lay 0.4 eV lower in the search.", "In the second form at −1, the film doesn't go back once the defect is undone, but in r²SCAN stays 0.51 eV over where it began."], "note_on_the_runs": "A run of rough relaxations has up to four, with the time of all and the steps of the longest.", "run_times": ["rough r²SCAN relaxations of a search, in our DFT code, 59 runs (150 to 151 atoms): 53 to 2,134 s each on 4 vCPUs (AMD EPYC, AMD EPYC 9755, Intel Xeon).", "relaxations with a learned potential, and not DFT, 2 runs (151 atoms): 5 to 8 s each on one shared H100.", "r²SCAN relaxation and single point, in our DFT code, 7 runs (150 to 151 atoms): 137 to 420 s each on 8 vCPUs (AMD EPYC, AMD EPYC 9755, Intel Xeon).", "single points in HSE06, DD-PBE0, HISS, with the search for lower states, in our DFT code, 4 runs (150 to 151 atoms): 38 to 82 s each on one H100.", "HSE06 relaxation and single point, in our DFT code, 4 runs (150 to 151 atoms): 22 to 23 s each on one H100.", "r²SCAN force constants by finite differences, in our DFT code, 3 runs (151 atoms): 168 to 769 s each on 8 vCPUs (AMD EPYC, AMD EPYC 9755, Intel Xeon).", "the molecule H₂ in each method, in our DFT code (2 atoms): 108 s on 8 vCPUs (AMD EPYC 9755).", "single points in r²SCAN, HSE06, DD-PBE0, HISS, with the search for lower states, in our DFT code (150 atoms): 109 s on one H100.", "single points in HSE06, with the search for lower states, in our DFT code (150 atoms): 38 s on one H100."]}